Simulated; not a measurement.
{"property": "binding of a point defect to a dislocation", "host": "SiC", "host_structure": "4H", "dislocation": "Frank partial of vacancy type", "burgers_vector": "1/4[0001], 2.52 Å long", "line": "⟨11-20⟩", "fault_plane": "(0001)", "core": "Si core", "form": "a bonding that a classical potential proposed, split or spread over 6 Å", "defect": "As in place of Si", "series": ["Substitutes for Si, and its vacancy, at the Frank partial of vacancy type (Si core) in 4H-SiC, by defect", "As in place of Si at the dislocations of 4H-SiC, by dislocation"], "definition": "The defect's energy in the perfect crystal less that at its best place found at the core, each over the same cell without it, so that a positive value means attraction. The defect is defined by the atoms added and removed, and may take any shape. The main value has the Fermi level at the middle of each method's own gap, and on each side the charge that HSE06 makes stable there, among those found. The cores' own bands keep their filling.", "cell": "A periodic cell of 720 atoms, 12.3 Å long along the line, has two straight dislocations of opposite sign, joined by a ribbon of Frank stacking fault. Each lies 16 Å from the nearest other, and the cell was strained to cancel its mean stress, except along the line. The two cores are chemically unlike. One dislocation takes the defect.", "method": "Plane-wave PAW DFT in our DFT code, at 0 K, with no vibrations or spin–orbit coupling. Every run has a cutoff of 330 eV (the middle of its fade, and below the program's default for many elements) and Gaussian smearing of 0.01 eV. r²SCAN relaxed the structures, at its own lattice. The values in HSE06 and a dielectric-dependent r²SCAN hybrid (15.1% exact exchange, which is 1/ε∞ in r²SCAN) are single points on those. Each supercell's energy follows our DFT code's search for lower electronic states, magnetic ones included. The reference is a perfect supercell of 768 atoms with the same length along the line. Forces are under 0.02 eV/Å, at the k-point (¼, ¼, ¼). Charged cells have Kumagai and Oba's correction, with r²SCAN's static permittivity (a mean of 10.0), and the two cells are aligned by the potential at the atoms farthest from the cores. A charge counts only where our own test finds its carriers bound to the defect, and not spread through the cell or along a core. A carrier that only a hybrid's own relaxation would trap is missed.", "search": "At the core the learned potential PET-MAD made 58 relaxations, from unlike sites and from random leaps. At each charge of the main search another learned potential relaxed 38 starts. DFT relaxed 14 structures: the lowest of those and some sites picked for their strain or bonding, and at other charges its own lowest and some with a bond opened. The perfect crystal was searched likewise, with 6 in DFT.", "known_errors": "This kind of calculation missed its small check against measurements. In Si, r²SCAN binds neutral O 44% and neutral B 90% more strongly than measured, and neutral Au 53% more weakly, though measurements average over sites. A weaker check of sites, mostly against images of nitride alloys, passed with 9 of 10: in eight cases in GaN, AlN and diamond (four from one experiment) r²SCAN puts the solute on the observed side of the core, as its size alone would, and in GaN it picks the dislocation that gathers more Al, but not the one that gathers more Mg. Binding energies in other hosts, and the charge levels, are unchecked. In 15 repeats, a cell with 1.8 times the atoms changed r²SCAN's binding by 0.025 eV (3%) on average, and by up to 0.08 eV (20%) for a charged dopant in GaAs. In 5, a longer line changed it by 0.016 eV (1%) on average. In 29 random cases, two searches from different seeds, one twice as wide and neither with exchanges of atoms, gave main values within 0.05 eV in 25. For a vacancy and an interstitial in SiC they differed by 0.6 and 0.7 eV (19 and 66%). In 6 cases the energy at some charge differed by over 0.1 eV, so the other charges and the levels are less sure. On 67 bindings in 14 semiconductors, r²SCAN in VASP differed by 0.024 eV (2%) on average, and at most by 0.18 eV (43%), for Cu in InP. That leaves out five in which VASP ended in another spin state, and those in which it gave no value. In 58 tests of r²SCAN, PBEsol and RPBE on small cells, these settings gave forces within 0.5% of those at 600 eV with the default cores.", "charge": {"at_the_core": 1, "in_the_perfect_crystal": 1}, "binding_energy_eV": {"r²SCAN": 1.03, "HSE06": 0.96, "dielectric-dependent r²SCAN hybrid": 1.02}, "agreement": "All find attraction. They span 0.07 eV, or 7% of their mean size.", "by_charge": {"+1": {"r²SCAN at the core": "3 C at 1.92–1.95 Å, 0.0 μB", "r²SCAN in the perfect crystal": "4 C at 1.92 Å, 0.0 μB", "binding_eV": {"r²SCAN": 1.03, "HSE06": 0.96}}, "0": {"r²SCAN at the core": "3 C at 1.93–1.95 Å, 1.0 μB", "r²SCAN in the perfect crystal": "leaves electrons in a band"}, "−1": {"r²SCAN at the core": "leaves electrons in a band", "r²SCAN in the perfect crystal": "leaves electrons in a band"}}, "charge_levels": {"about": "Transitions between the charges that count, in eV above the perfect crystal's valence edge, so with no shallow, hydrogen-like ones. HSE06 has only the charges that r²SCAN makes stable, or nearly so, in or near its gap, at the core or in the crystal. The core's are given only within the window in which the clean core stays neutral, as judged by the clean array's bands and by opening a bond to trap two carriers.", "r²SCAN": {"crystal's_gap": 2.61, "in_the_perfect_crystal": "none found", "window": [0.57, 1.74], "at_the_core": {"+1/0": 1.16}, "binding_eV_with_the_Fermi_level_at_the_window's_ends": [1.03, 1.62]}, "HSE06": {"crystal's_gap": 3.14, "in_the_perfect_crystal": "none found", "window": [0.59, 2.27], "at_the_core": {"+1/0": 1.62}, "binding_eV_with_the_Fermi_level_at_the_window's_ends": [0.96, 1.61]}}, "by_place": {"about": "r²SCAN's binding at each unlike place that it relaxed, with the charge +1 there and in the perfect crystal. The crystal has hexagonal and cubic sites, and the reference is the lower, so a place of the other sort includes their difference.", "columns": ["x from the core's middle (Å)", "y", "the clean site's volume (% over the crystal's)", "nearest atoms", "binding (eV)"], "rows": [[-3.1, 1.8, 13.7, "3 C at 1.92–1.95 Å", 1.03], [0.2, -2.6, 15.4, "3 C + 1 Si at 1.92–2.33 Å", 0.93], [-1.0, -0.8, 12.9, "3 C + 1 Si at 1.93–2.30 Å", 0.78], [-0.9, 1.6, 11.2, "3 C at 1.90–2.00 Å", 0.75], [-1.4, -5.4, -5.7, "4 C at 1.86–1.93 Å", 0.02], [-8.4, -8.2, 0.4, "4 C at 1.92–1.93 Å", 0.0, "between the dislocations"]]}, "structures_in_r²SCAN": {"about": "Of the main states. Atoms are given in Å from the guest, with z along the line, and at the core y normal to (0001). The crystal's nearest neighbours are 1.89 Å apart. A Löwdin charge depends on its basis, and suits only a comparison of the two places.", "clean_core": {"period_ang": 3.08, "in_6.16_ang_of_line": {"rings_of_3_4_5_or_7_atoms": {"5": 6, "7": 10}, "atoms_without_their_four_usual_neighbours": {"Si bonded to 3 C and 1 Si": 8}}, "shortest_and_longest_bonds_ang": {"Si–C": [1.82, 2.07], "Si–Si": [2.26, 2.51]}, "least_and_greatest_bond_angle_deg": [85, 136]}, "at_the_core": {"ang_from_the_core's_middle": 3.5, "side": "the extra half-plane's (compressed)", "clean_site's_Voronoi_volume_percent_over_the_crystal's": 13.7, "clean_site's_neighbours": {"C": 3, "Si": 1}, "electron's_potential_energy_at_the_clean_site_over_the_far_atoms'_eV": 0.29, "nearest_atoms": "3 C at 1.92–1.95 Å", "ang_off_its_site": 0.09, "host_atoms_that_moved_over_0.3_bonds": 0, "Lowdin_charge_e": 0.74, "moment_added_to_the_cell_muB": 0.0, "charge_correction_eV": 0.08, "atoms": ["As 0.00 0.00 0.00", "C -0.95 -0.57 1.57", "C -0.13 1.91 -0.13", "C -1.00 -0.57 -1.58", "Si 2.43 -0.21 1.09", "Si 1.67 2.34 -0.25", "Si -0.86 -2.41 1.41", "Si -0.06 0.04 -3.05", "Si 2.25 -0.20 -2.05", "Si -0.98 2.53 1.42", "Si -0.87 -2.41 -1.68", "Si -2.69 0.08 1.48", "Si -0.04 0.04 3.15", "Si -2.72 0.09 -1.61", "Si -0.99 2.52 -1.69", "C 2.46 1.60 1.29", "C 3.03 -1.01 -0.44", "Si 2.01 -2.59 -0.27", "C 0.94 -2.88 1.30"]}, "in_the_perfect_crystal": {"nearest_atoms": "4 C at 1.92 Å", "ang_off_its_site": 0.01, "host_atoms_that_moved_over_0.3_bonds": 0, "Lowdin_charge_e": 1.2, "moment_added_to_the_cell_muB": 0.0, "charge_correction_eV": 0.08, "atoms": ["As 0.00 0.00 0.00", "C -1.81 -0.64 0.00", "C 0.91 -0.64 -1.57", "C 0.91 -0.64 1.57", "C 0.00 1.92 0.00", "Si -0.01 0.00 -3.11", "Si -0.01 0.00 3.11", "Si -2.69 0.00 1.56", "Si 2.70 0.00 1.54", "Si -2.69 0.00 -1.56", "Si 2.70 0.00 -1.54", "Si -0.90 2.53 1.56", "Si -0.90 2.53 -1.56", "Si 1.81 2.53 0.00", "Si 0.89 -2.56 1.55", "Si -1.79 -2.56 0.00", "Si 0.89 -2.56 -1.55", "C 0.00 -3.15 0.00"]}}, "run_times": ["r²SCAN relaxation of the host alone in the dipole's cell, with a search for lower electronic states, in our DFT code (720 atoms): 504 s on 16 vCPUs (AMD EPYC).", "a search of a defect's sites and shapes, with the learned potential PET-MAD, 2 runs (720 to 768 atoms): 199 to 239 s each on 16 vCPUs (AMD EPYC, Intel Xeon).", "r²SCAN relaxation of the defect in the dipole's cell, with a search for lower electronic states, in our DFT code, 13 runs (720 atoms): 25 to 58 s each on one H100.", "relaxations with a learned potential, and not DFT, 6 runs (720 to 768 atoms): 4 to 9 s each on one shared H100.", "r²SCAN relaxation of the defect in the dipole's cell, with a search for lower electronic states, in our DFT code (720 atoms): 2,445 s on 16 vCPUs (AMD EPYC 9755).", "HSE06 single point of the defect in the dipole's cell, with a search for lower electronic states, in our DFT code, 2 runs (720 atoms): 49 s each on one H100.", "HSE06 single point of the host alone in the dipole's cell, with a search for lower electronic states, in our DFT code (720 atoms): 39 s on one H200.", "r²SCAN relaxation of carriers that the clean core traps, in the dipole's cell, with a search for lower electronic states, in our DFT code, 2 runs (720 atoms): 547 to 781 s each on 16 vCPUs (AMD EPYC).", "HSE06 single point of carriers that the clean core traps, in the dipole's cell, with a search for lower electronic states, in our DFT code (720 atoms): 39 s on one H200.", "dielectric-dependent r²SCAN hybrid single point of the defect in the dipole's cell, with a search for lower electronic states, in our DFT code (720 atoms): 61 s on one H100.", "dielectric-dependent r²SCAN hybrid single point of the host alone in the dipole's cell, with a search for lower electronic states, in our DFT code (720 atoms): 57 s on one H200.", "r²SCAN relaxation of the host alone in the perfect supercell, with a search for lower electronic states, in our DFT code (768 atoms): 617 s on 16 vCPUs (AMD EPYC).", "r²SCAN relaxation of the defect in the perfect supercell, with a search for lower electronic states, in our DFT code, 6 runs (768 atoms): 27 to 54 s each on one H100.", "HSE06 single point of the defect in the perfect supercell, with a search for lower electronic states, in our DFT code (768 atoms): 55 s on one H100.", "HSE06 single point of the host alone in the perfect supercell, with a search for lower electronic states, in our DFT code (768 atoms): 44 s on one H200.", "dielectric-dependent r²SCAN hybrid single point of the defect in the perfect supercell, with a search for lower electronic states, in our DFT code (768 atoms): 71 s on one H100.", "dielectric-dependent r²SCAN hybrid single point of the host alone in the perfect supercell, with a search for lower electronic states, in our DFT code (768 atoms): 69 s on one H200."]}